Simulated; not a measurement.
{"formula": "HoFe6Sn6", "space_group": "Immm", "property": "Mössbauer parameters", "of": {"nucleus": "119Sn"}, "method": {"name": "r²SCAN", "program": "our DFT code", "known_error": "In our tests its isomer shifts missed 27 measured ones by 0.12 mm/s on average, and its splittings were typically a quarter off, and too large for tin(II)."}, "notes": ["The parameters are for atoms at rest. Velocities are for the γ ray of 23.87 keV. The splitting has the sign of eQVzz, for the excited level's tabulated quadrupole moment Q of −132 mb (Stone, IAEA, INDC(NDS)-0833, 2021). A site's number counts its element's sites in the structure's order.", "The hyperfine field rests on the calculated magnetic order, leaves out its orbital and dipolar parts, and isn't given as a value. At Sb in Pd₂MnSb it was 15% too large (Phys. Rev. C 13, OSTI 7362589).", "The isomer shift is against CaSnO₃ or SnO₂, from the density at the nucleus by a straight line that is fitted to the measured shifts of 27 sites. How well it ranks similar crystals hasn't been tested. Any hyperfine field from the 4f moments of Ho is left out.", "Spin–orbit coupling is left out, which can move the gradients at and beside Sn. In our tests it moved some heavy elements' by next to nothing, and Bi's in Bi₂Se₃ by over half.", "The gradients are those of the magnetic state, whose order, uneven filling of the orbitals or slight distortion can give a site a gradient or an asymmetry that the structure's symmetry forbids.", "Where the asymmetry is near 1, the signs and Vzz's axis say little.", "The remaining notes are on the crystal's structure and ground state.", "Ho is calculated as trivalent, with its 4f electrons held in the core, so their moment and levels are left out. Its PAW file is pslibrary's, regenerated with an added f projector that was set by agreement with VASP.", "r²SCAN puts the magnetic metals Cr, Fe and Co too low in energy beside many of their compounds, so one that has been made can seem unstable, most of all where that element is among its competing phases. r²SCAN puts grey tin, the reference for Sn, about 0.1 eV per atom too far below white tin, the metal (against the real difference in Mehl et al., arXiv:2010.07168). So a metal's formation energy can be about 0.1 eV too high for each Sn atom, as our fit to measured intermetallics also finds, with a wide scatter. That changes its energy above the hull only where elemental Sn is a competing phase.", "r²SCAN can give a metal moments that are too large, or that the real one lacks, and can choose the wrong order."], "structure": {"cell": {"a": 5.411, "b": 8.955, "c": 28.05}, "sites": [["Ho", "2a", 0, 0, 0], ["Ho", "4j", 0.5, 0, 0.1694], ["Fe", "4h", 0, 0.2541, 0.5], ["Fe", "8k", 0.25, 0.25, 0.25], ["Fe", "8l", 0, 0.2471, 0.1668], ["Fe", "16o", 0.2495, 0.2467, 0.0833], ["Sn", "4g", 0, 0.3354, 0], ["Sn", "4i", 0, 0, 0.112], ["Sn", "4i", 0, 0, 0.2238], ["Sn", "4i", 0, 0, 0.4448], ["Sn", "4j", 0.5, 0, 0.0563], ["Sn", "4j", 0.5, 0, 0.2804], ["Sn", "4j", 0.5, 0, 0.3903], ["Sn", "8l", 0, 0.1641, 0.3338]], "relaxed_in": "r²SCAN", "starting_structure": "a measured one from the Crystallography Open Database"}, "values": {"sites": {"Sn1": {"isomer_shift_mm_per_s": 1.82, "quadrupole_splitting_mm_per_s": 0.35, "Vzz_1e21_V_per_m2": -4.16, "asymmetry": 0.09, "Vzz_axis": "along b (along its bonds to Ho and Sn)", "contact_hyperfine_field_T": null}, "Sn2": {"isomer_shift_mm_per_s": 1.6, "quadrupole_splitting_mm_per_s": 1.1, "Vzz_1e21_V_per_m2": -13.2, "asymmetry": 0.17, "Vzz_axis": "along b", "contact_hyperfine_field_T": null}, "Sn3": {"isomer_shift_mm_per_s": 1.69, "quadrupole_splitting_mm_per_s": -1.59, "Vzz_1e21_V_per_m2": 17.4, "asymmetry": 0.81, "Vzz_axis": "along c", "contact_hyperfine_field_T": null}, "Sn4": {"isomer_shift_mm_per_s": 1.87, "quadrupole_splitting_mm_per_s": 1.72, "Vzz_1e21_V_per_m2": -20.8, "asymmetry": 0.0, "Vzz_axis": "along b", "contact_hyperfine_field_T": null}, "Sn5": {"isomer_shift_mm_per_s": 1.62, "quadrupole_splitting_mm_per_s": 1.13, "Vzz_1e21_V_per_m2": -13.7, "asymmetry": 0.07, "Vzz_axis": "along b", "contact_hyperfine_field_T": null}, "Sn6": {"isomer_shift_mm_per_s": 1.8, "quadrupole_splitting_mm_per_s": 1.88, "Vzz_1e21_V_per_m2": 19.7, "asymmetry": 0.99, "contact_hyperfine_field_T": null}, "Sn7": {"isomer_shift_mm_per_s": 1.88, "quadrupole_splitting_mm_per_s": 1.79, "Vzz_1e21_V_per_m2": -21.5, "asymmetry": 0.15, "Vzz_axis": "along b", "contact_hyperfine_field_T": null}, "Sn8": {"isomer_shift_mm_per_s": 1.81, "quadrupole_splitting_mm_per_s": 0.35, "Vzz_1e21_V_per_m2": -4.25, "asymmetry": 0.13, "Vzz_axis": "along its bonds to Ho and Sn", "contact_hyperfine_field_T": null}}, "mean_isomer_shift_mm_per_s": 1.77}, "ground_state": {"method": "r²SCAN", "program": "our DFT code", "energy_above_hull_meV_per_atom": 64, "magnetic_order_without_4f_moments": "antiferromagnetic"}, "notes_on_the_results": {"notes": ["At Sn1 the calculation gives a contact hyperfine field of size 54.7 T.", "At Sn2 the calculation gives a contact hyperfine field of zero.", "At Sn3 the calculation gives a contact hyperfine field of zero.", "At Sn4 the calculation gives a contact hyperfine field of zero.", "At Sn5 the calculation gives a contact hyperfine field of zero.", "At Sn6 the asymmetry is so near 1 that the quadrupole splitting and Vzz have no sign.", "At Sn6 the calculation gives a contact hyperfine field of zero.", "At Sn7 the calculation gives a contact hyperfine field of zero.", "At Sn8 the calculation gives a contact hyperfine field of size 53.0 T.", "By Löwdin's projections, Sn4's valence shell holds 1.48 s and 2.86 p electrons, of which the p orbital along the axis of Vzz holds 1.17 electrons, and the two across it 0.84 each on average; Sn6's valence shell holds 1.44 s and 2.93 p electrons, of which the p orbital along the axis of Vzz holds 0.80 electrons, and the two across it 1.07 each on average; Sn7's valence shell holds 1.49 s and 2.85 p electrons, of which the p orbital along the axis of Vzz holds 1.17 electrons, and the two across it 0.84 each on average. These counts move charge from anions to cations, so they compare only between sites with like neighbours, and to about 0.03 electron. In our tests such counts followed large changes of a gradient, but not always those of about 10%. In a few test crystals an s electron was worth about +3.6 mm/s of shift, and a p electron −0.4."]}, "run_times": {"this_property": ["Our DFT code, r²SCAN single point with electric field gradients (78 atoms, 80 k-points, spin-polarised): 8.7 min on 32 vCPUs (Intel Xeon).", "Our DFT code, r²SCAN single point with electric field gradients (78 atoms, 48 k-points, spin-polarised): 30 min on 16 vCPUs (Intel Xeon).", "Our DFT code, r²SCAN single point (78 atoms, 100 k-points, spin-polarised): 14 min on 32 vCPUs (Intel Xeon).", "Together these used 20 vCPU-hours."]}}